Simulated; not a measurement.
{"conductor": "Ru (hcp)", "boundary": "(22-47)[1-100] symmetric tilt boundary", "disorientation_deg": 84, "series": ["The resistance of grain boundaries in Ru (hcp): symmetric tilt about [1-100]", "The resistance of the (22-47)[1-100] symmetric tilt boundary in hcp conductors"], "method": "Landauer transmission at zero bias between two semi-infinite perfect crystals, from plane-wave PAW DFT in our DFT code, in r²SCAN, PBEsol and LAK (the meta-GGA of Lebeda, Aschebrock and Kümmel), all on one structure. The junction's potential comes from a slab of 211 atoms, with about 15 Å or more of each crystal, k-points that span 38 Å or more, a Gaussian smearing of 0.1 eV and no search for lower electronic states. Each crystal's potential comes from a bulk run of its own. The plane waves fade out smoothly around 450 eV in r²SCAN, 360 eV in PBEsol and 570 eV in LAK. The conductance per area, G, is averaged over the electrons' energies at 300 K, with the atoms at rest, and is summed over 383 inequivalent k-points in r²SCAN, which the program refined. With G₁ and G₂ the perfect crystals' ballistic conductances, the specific resistance is 1/G − (1/G₁ + 1/G₂)/2, a formula that takes the arriving electrons' directions to be randomised. 1 fΩ m² is 10⁻¹⁵ Ω m². In r²SCAN, PBEsol and LAK we left out the program's second self-consistent run, at 300 K and on refined k-points.", "structure_found_by": "The clean boundary is flat, ordered and at 0 K. 982 trials on interatomic potentials, ranked by the learned potential PET-MAD, proposed its forms. r²SCAN relaxed the best in a periodic bicrystal, whose boundaries are about 12 Å apart, and this is the lowest that ended soundly, or the simplest that ties with it. It was then set between two perfect crystals at r²SCAN's lattice, which were held at the offset of that bicrystal's grains, and r²SCAN relaxed the 18 Å between them again, in a slab with about 7 Å or more of each.", "tests": "On 15 ordered grain boundaries in 11 conductors, 25 Å of each crystal in the slab changed the resistance by at most 0.5%. Relaxing a region about 10 Å thicker around each of those boundaries changed its resistance by at most 2%. As a second code, SIESTA with TBtrans repeated 200 of our smaller ordered boundaries in PBEsol, on the same structures and by the same formula. Of those, 95 had a guest, and 183 were drawn at random. It gave no result on 2 more. Our DFT code's whole resistance differed from SIESTA's by a median 1.3%, and by at most 20%.", "lab_check": "This method missed its lab check. As a share of what measured polycrystals show for each boundary crossed, which is itself uncertain by up to twofold, the median resistance of clean coincidence boundaries was about 90% in Al, 20% in Cu and 20% in Ni. Against less certain measurements it was about 50% in Au and 80% in Mo. Aluminium's coherent twin resisted 9 times as much as in its one measurement, in each of two programs. Earlier studies by this method missed too, as real boundaries in bulk metals resisted more than the calculated ones.", "doubts": ["Some of these results are doubtful; see the notes after them."], "results": {"r²SCAN": {"specific_resistance_fOhm_m2": 0.721, "conductance_per_fOhm_m2": 0.7748, "perfect_crystal's_ballistic_conductance_per_fOhm_m2": 1.76, "percent_of_channels_reflected": 55.9, "program's_estimate_of_the_k_sum's_error_in_the_conductance_percent": 0.8}, "PBEsol": {"specific_resistance_fOhm_m2": 0.719, "conductance_per_fOhm_m2": 0.7741, "perfect_crystal's_ballistic_conductance_per_fOhm_m2": 1.75, "percent_of_channels_reflected": 55.7, "program's_estimate_of_the_k_sum's_error_in_the_conductance_percent": 0.9}, "LAK": {"specific_resistance_fOhm_m2": 0.733, "conductance_per_fOhm_m2": 0.7688, "perfect_crystal's_ballistic_conductance_per_fOhm_m2": 1.76, "percent_of_channels_reflected": 56.3, "program's_estimate_of_the_k_sum's_error_in_the_conductance_percent": 0.8}}, "range_across_methods_as_percent_of_their_mean": 1.9, "resistivity_that_one_such_boundary_across_a_line_every_10_nm_would_add_uOhm_cm": {"r²SCAN": 7.21, "PBEsol": 7.19, "LAK": 7.33}, "copper_calculated_likewise": {"boundary": "Σ5 (210)[001] symmetric tilt boundary", "specific_resistance_fOhm_m2": {"r²SCAN": 0.142, "PBEsol": 0.14, "LAK": 0.146}, "this_boundary's_over_that": {"r²SCAN": 5.1, "PBEsol": 5.1, "LAK": 5.0}}, "the_boundary": {"about": "In r²SCAN, for the clean boundary in the periodic bicrystal. A bond joins atoms within 3.24 Å. An atom is disturbed if its neighbours lie, as a root mean square, over a tenth of the shortest bond from their places in either grain.", "lattice_constants_A": [2.704, 2.704, 4.262], "energy_J_m2": 2.109, "excess_volume_A3_per_A2": 0.32, "repeat's_area_A2": 59.7, "the_boundary's_plane_is": "a mirror", "disturbed_atoms_per_nm2": 31.8, "net_bonds_missing_per_nm2": 11.7, "shortest_distances_A": {"bicrystal": {"Ru–Ru": 2.28}, "bulk": {"Ru–Ru": 2.64}}}, "its_electrons": {"method": "r²SCAN", "percent_reflected_at_0.15_eV_below_the_Fermi_level_at_it_and_0.15_eV_above": [56, 56, 55], "least_and_most_Bader_charge_e": {"between_the_crystals": {"Ru": [-0.04, 0.02]}, "in_the_lower_crystal": {"Ru": 0.0}}}, "structure": {"repeat_in_the_plane_A": [[4.6836, 0.0, 0.0], [-2.3418, 12.7375, 0.0]], "lower_crystal": {"fills_the_heights_below_A": 3.216, "vectors_A": [[4.6836, 0.0, 0.0], [2.3418, 12.7375, 0.0], [-2.3418, -5.8664, 0.4524]], "atoms_A": [["Ru", 0.39, 4.651, 6.044], ["Ru", 1.952, 3.225, 7.627]]}, "atoms_between_A": [["Ru", 2.734, 1.632, 3.344], ["Ru", -0.391, 5.07, 3.556], ["Ru", 2.731, 8.506, 3.784], ["Ru", -0.389, 11.947, 4.001], ["Ru", 0.39, 2.648, 4.233], ["Ru", 1.951, 6.079, 4.461], ["Ru", 0.389, 9.519, 4.679], ["Ru", 4.299, 0.224, 4.912], ["Ru", 2.735, 3.647, 5.138], ["Ru", -0.392, 7.081, 5.36], ["Ru", 2.731, 10.529, 5.581], ["Ru", 1.955, 1.222, 5.828], ["Ru", 0.388, 4.657, 6.044], ["Ru", 1.945, 8.081, 6.267], ["Ru", 0.398, 11.517, 6.476], ["Ru", -0.384, 2.235, 6.744], ["Ru", 2.733, 5.646, 6.966], ["Ru", -0.386, 9.085, 7.159], ["Ru", -1.965, 12.553, 7.394], ["Ru", 1.942, 3.222, 7.626], ["Ru", 0.393, 6.655, 7.854], ["Ru", 1.947, 10.106, 8.075], ["Ru", 2.734, 0.8, 8.335], ["Ru", -0.384, 4.243, 8.527], ["Ru", 2.759, 7.642, 8.719], ["Ru", -0.423, 11.107, 8.883], ["Ru", 0.39, 1.845, 9.282], ["Ru", 1.96, 5.225, 9.521], ["Ru", 0.368, 8.623, 9.68], ["Ru", 1.983, 12.141, 9.907], ["Ru", 2.804, 2.806, 10.04], ["Ru", -0.42, 6.279, 10.437], ["Ru", 2.744, 9.675, 10.555], ["Ru", 1.947, 0.379, 10.876], ["Ru", 0.302, 3.867, 11.039], ["Ru", 1.936, 7.236, 11.122], ["Ru", 0.405, 10.65, 11.176], ["Ru", 4.432, 1.361, 12.313], ["Ru", 2.818, 4.908, 12.313], ["Ru", -0.398, 8.183, 12.313], ["Ru", -1.934, 11.564, 12.313], ["Ru", 2.016, 2.469, 12.313], ["Ru", 0.405, 10.65, 13.451], ["Ru", 1.936, 7.236, 13.504], ["Ru", 0.302, 3.867, 13.588], ["Ru", 1.947, 0.379, 13.75], ["Ru", 2.744, 9.675, 14.072], ["Ru", -0.42, 6.279, 14.19], ["Ru", 2.804, 2.806, 14.587], ["Ru", 1.983, 12.141, 14.72], ["Ru", 0.368, 8.623, 14.946], ["Ru", 1.96, 5.225, 15.106], ["Ru", 0.39, 1.845, 15.345], ["Ru", -0.423, 11.107, 15.744], ["Ru", 2.759, 7.642, 15.908], ["Ru", -0.384, 4.243, 16.1], ["Ru", 2.734, 0.8, 16.292], ["Ru", 1.947, 10.106, 16.552], ["Ru", 0.393, 6.655, 16.773], ["Ru", 1.942, 3.222, 17.0], ["Ru", -1.965, 12.553, 17.233], ["Ru", -0.386, 9.085, 17.468], ["Ru", 2.733, 5.646, 17.661], ["Ru", -0.384, 2.235, 17.883], ["Ru", 0.398, 11.517, 18.151], ["Ru", 1.945, 8.081, 18.36], ["Ru", 0.388, 4.657, 18.583], ["Ru", 1.955, 1.222, 18.799], ["Ru", 2.731, 10.529, 19.045], ["Ru", -0.392, 7.081, 19.266], ["Ru", 2.735, 3.647, 19.489], ["Ru", 4.299, 0.224, 19.715], ["Ru", 0.389, 9.519, 19.947], ["Ru", 1.951, 6.079, 20.166], ["Ru", 0.39, 2.648, 20.394], ["Ru", -0.389, 11.947, 20.626], ["Ru", 2.731, 8.506, 20.843], ["Ru", -0.391, 5.07, 21.071], ["Ru", 2.734, 1.632, 21.282]], "upper_crystal": {"fills_the_heights_above_A": 21.411, "vectors_A": [[-4.6836, 0.0, 0.0], [-2.3418, -12.7375, 0.0], [2.3418, 5.8664, 0.4524]], "atoms_A": [["Ru", 1.952, 8.087, 18.357], ["Ru", 0.39, 9.513, 19.941]]}}, "notes_on_the_results": {"doubts": ["In the transmission's longer slab r²SCAN leaves a force of 0.12 eV/Å on a relaxed atom."]}, "run_times": ["r²SCAN relaxation between two leads, in our DFT code (141 atoms): 149 s on 32 vCPUs (AMD EPYC).", "r²SCAN transmission in our DFT code (211 atoms): 3,629 s on 32 vCPUs (AMD EPYC).", "PBEsol transmission in our DFT code (211 atoms): 5,283 s on 32 vCPUs (Intel Xeon).", "LAK transmission in our DFT code (211 atoms): 7,506 s on 32 vCPUs (AMD EPYC)."]}